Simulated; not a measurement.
{"formula": "La11Ni4In9", "space_group": "Cmmm", "property": "plasma frequency and Fermi velocity", "method": {"name": "r²SCAN", "program": "The DFT code and BoltzTraP2 26.3.1", "known_error": "In our tests on 28 metals, its plasma frequencies missed the measured ones by 13% in the median and were mostly too high, most of all in the magnets Fe and FeSn, at 1.7 and 2.6 times the measured."}, "notes": ["BoltzTraP2 interpolated the bands from 992 irreducible k-points. The sums over the Fermi surface are at 300 K, without spin–orbit coupling. The plasma frequency is Drude's, unscreened. All electrons are taken to have one mean free path λ, which isn't calculated. Correlations that make electrons heavier are left out."], "structure": {"cell": {"a": 15.075, "b": 22.534, "c": 3.848}, "sites": [["La", "2a", 0, 0, 0], ["La", "4g", 0.3139, 0, 0], ["La", "4i", 0, 0.161, 0], ["La", "4i", 0, 0.3747, 0], ["La", "8p", 0.2476, 0.17, 0], ["Ni", "8q", 0.1569, 0.3977, 0.5], ["In", "2c", 0.5, 0, 0.5], ["In", "8q", 0.1002, 0.2655, 0.5], ["In", "8q", 0.1527, 0.0686, 0.5]], "relaxed_in": "r²SCAN", "starting_structure": "a calculated one from the Materials Project"}, "values": {"plasma_frequency_eV": 2.16, "rms_fermi_velocity_1e5_m_per_s": 2.82, "resistivity_times_mean_free_path_1e-16_ohm_m2": 33.0, "lowest_plasma_frequency_eV": 1.26, "highest_plasma_frequency_eV": 3.08, "resistivity_times_mean_free_path_along_best_axis_1e-16_ohm_m2": 16.9, "resistivity_times_mean_free_path_along_worst_axis_1e-16_ohm_m2": 75.5}, "ground_state": {"method": "r²SCAN", "program": "dft", "energy_above_hull_meV_per_atom": 0, "magnetic_order": "none"}, "notes_on_the_results": {"notes": ["The plasma frequency is 3.08 eV along c, 1.73 along b and 1.26 along a, with a root mean square of 2.16. On their own k-mesh, these sums have 0.61 states per eV and atom at the Fermi level.", "The resistivity times λ is 16.9 × 10⁻¹⁶ Ω m² along c, 54.2 along b and 75.5 along a, with a harmonic mean of 33.0."]}, "run_times": {"this_property": ["r²SCAN single point with band energies, 10 runs (24 atoms, 90 k-points): from 35 s (bands at 28 k-points) to 3.1 min (bands at 496 k-points) on 16 vCPUs (AMD EPYC), summing to 20 min.", "BoltzTraP2, band interpolation and Boltzmann transport, 5 runs (24 atoms): from 4 s (16 bands, 28 irreducible k-points) to 11 s (17 bands, 992 irreducible k-points) on 4 vCPUs (AMD EPYC), summing to 28 s.", "Together these used 5.4 vCPU-hours."]}}